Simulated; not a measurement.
{"series": "Exchange of OtBu in M(OtBu)4 with H2S, in the gas", "what_changes": "the central atom, M", "about": "These values are gathered from the members' own records, and the series may have further members that aren't given here. A pair of members is compared in the methods that have both. The methods disagree on it if two put it in opposite orders, each by more than any stated margin, and it's otherwise too close to tell if one is within that margin. Signs are counted likewise. A percentage is null where the mean size is within the margin. Agreement between methods doesn't show that they're right.", "quantities": [{"quantity": "the reaction's enthalpy at 298 K, in kJ/mol", "methods_and_checks": ["Single points, in Gaussian bases, on PBE0-D3(BJ) structures, with shared vibrational and spin–orbit terms. CCSD(T) is in a triple-zeta basis, with MP2's correction to quadruple zeta. A member may never have been made. The check that follows covers only the members that are marked as within it. On 30 measured exchange enthalpies (nearly all the mean, per ligand, of replacing all of a centre's halides, methyls or hydrides with HF or water), ωB97M-V is off by a mean of 5 kJ/mol (11%), and passes the marks that were set beforehand."], "members": [{"member": "Ti(OtBu)4", "ωB97M-V": 38.5, "PBE0-D3(BJ)": 30.7, "r²SCAN-D4": 34.0, "ωB97M(2)": 34.5}, {"member": "Zr(OtBu)4", "ωB97M-V": 39.7, "PBE0-D3(BJ)": 31.9, "r²SCAN-D4": 33.9, "ωB97M(2)": 38.8}, {"member": "Hf(OtBu)4", "ωB97M-V": 37.5, "PBE0-D3(BJ)": 30.3, "r²SCAN-D4": 33.7, "ωB97M(2)": 37.4}, {"member": "Si(OtBu)4", "ωB97M-V": 68.3, "PBE0-D3(BJ)": 54.3, "r²SCAN-D4": 63.0, "ωB97M(2)": 64.2}, {"member": "Ge(OtBu)4", "ωB97M-V": 8.9, "PBE0-D3(BJ)": -4.0, "r²SCAN-D4": 3.9, "ωB97M(2)": 7.6}, {"member": "Sn(OtBu)4", "ωB97M-V": -21.5, "PBE0-D3(BJ)": -32.5, "r²SCAN-D4": -23.7, "ωB97M(2)": -20.9}], "agreement": {"margin": 4.0, "all methods": {"on_each_member's_sign": {"agree": 5, "disagree": 0, "too_close_to_tell": 1}, "on_each_pair's_order": {"agree": 12, "disagree": 0, "too_close_to_tell": 3}}, "PBE0-D3(BJ) against ωB97M-V": {"on_each_member's_sign": {"agree": 5, "disagree": 0, "too_close_to_tell": 1}, "on_each_pair's_order": {"agree": 12, "disagree": 0, "too_close_to_tell": 3}, "mean_difference": -10.1, "mean_absolute_difference_as_percent_of_the_mean_size": 28.3, "mean_absolute_difference_in_changes_between_members_as_percent_of_their_mean_size": 9.7}, "r²SCAN-D4 against ωB97M-V": {"on_each_member's_sign": {"agree": 5, "disagree": 0, "too_close_to_tell": 1}, "on_each_pair's_order": {"agree": 12, "disagree": 0, "too_close_to_tell": 3}, "mean_difference": -4.43, "mean_absolute_difference_as_percent_of_the_mean_size": 12.4, "mean_absolute_difference_in_changes_between_members_as_percent_of_their_mean_size": 4.2}, "ωB97M(2) against ωB97M-V": {"on_each_member's_sign": {"agree": 6, "disagree": 0}, "on_each_pair's_order": {"agree": 12, "disagree": 0, "too_close_to_tell": 3}, "mean_difference": -1.63, "mean_absolute_difference_as_percent_of_the_mean_size": 5.1, "mean_absolute_difference_in_changes_between_members_as_percent_of_their_mean_size": 6.6}}}, {"quantity": "the saddle point's enthalpy over the separate reactants at 298 K, in kJ/mol", "methods_and_checks": ["Single points, in Gaussian bases, on PBE0-D3(BJ) structures, with shared vibrational and spin–orbit terms. CCSD(T) is in a triple-zeta basis, with MP2's correction to quadruple zeta. A member may never have been made. The check that follows covers only the members that are marked as within it. A check on 9 measured activation energies (of β-hydride elimination from alkyls of B, Al and Ga, and of the decay of SiH4, Si2H6 and GeH4) missed its marks, as only 5 gave a saddle in PBE0. With ωB97M-V added for such saddles, 9 of the same cases give one, and ωB97M-V is off by a mean of 10 kJ/mol (6.3%), and most on Si2H6, whose saddle lies under its products. Its changes between like molecules are 83% off, and too few are clear for a verdict. Any complex of the two reactants isn't calculated here. Where a Lewis acid meets a base such as NH3 or H2O, the barrier from their complex can be higher by 100 kJ/mol or more."], "members": [{"member": "Ti(OtBu)4", "note": "In enthalpy the saddle lies below the separate products, so parting those takes more than this barrier.", "ωB97M-V": 35.2, "PBE0-D3(BJ)": 22.3, "r²SCAN-D4": 20.3, "ωB97M(2)": 32.6}, {"member": "Zr(OtBu)4", "note": "In enthalpy the saddle lies below the separate products, so parting those takes more than this barrier.", "ωB97M-V": 6.8, "PBE0-D3(BJ)": -4.2, "r²SCAN-D4": -7.2, "ωB97M(2)": 7.7}, {"member": "Hf(OtBu)4", "note": "In enthalpy the saddle lies below the separate products, so parting those takes more than this barrier.", "ωB97M-V": 6.1, "PBE0-D3(BJ)": -3.8, "r²SCAN-D4": -6.0, "ωB97M(2)": 6.8}, {"member": "Si(OtBu)4", "note": "PBE0-D3(BJ) gave no saddle here that could be followed down to both sides, so for this barrier the structures and vibrations of the saddle and the reactants are ωB97M-V's.", "ωB97M-V": 166.6, "PBE0-D3(BJ)": 156.4, "r²SCAN-D4": 161.8, "ωB97M(2)": 171.3}, {"member": "Ge(OtBu)4", "ωB97M-V": 105.1, "PBE0-D3(BJ)": 90.6, "r²SCAN-D4": 90.8, "ωB97M(2)": 109.7}, {"member": "Sn(OtBu)4", "ωB97M-V": 30.5, "PBE0-D3(BJ)": 15.5, "r²SCAN-D4": 12.2, "ωB97M(2)": 32.8}], "agreement": {"margin": 4.0, "all methods": {"on_each_member's_sign": {"agree": 4, "disagree": 2}, "on_each_pair's_order": {"agree": 13, "disagree": 0, "too_close_to_tell": 2}}, "PBE0-D3(BJ) against ωB97M-V": {"on_each_member's_sign": {"agree": 4, "disagree": 1, "too_close_to_tell": 1}, "on_each_pair's_order": {"agree": 14, "disagree": 0, "too_close_to_tell": 1}, "mean_difference": -12.2, "mean_absolute_difference_as_percent_of_the_mean_size": 21.0, "mean_absolute_difference_in_changes_between_members_as_percent_of_their_mean_size": 3.7}, "r²SCAN-D4 against ωB97M-V": {"on_each_member's_sign": {"agree": 4, "disagree": 2}, "on_each_pair's_order": {"agree": 14, "disagree": 0, "too_close_to_tell": 1}, "mean_difference": -13.1, "mean_absolute_difference_as_percent_of_the_mean_size": 22.4, "mean_absolute_difference_in_changes_between_members_as_percent_of_their_mean_size": 6.9}, "ωB97M(2) against ωB97M-V": {"on_each_member's_sign": {"agree": 6, "disagree": 0}, "on_each_pair's_order": {"agree": 13, "disagree": 0, "too_close_to_tell": 2}, "mean_difference": 1.77, "mean_absolute_difference_as_percent_of_the_mean_size": 4.5, "mean_absolute_difference_in_changes_between_members_as_percent_of_their_mean_size": 4.5}}}]}